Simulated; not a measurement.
{"formula": "Bi2O2(SeO3)", "space_group": "Aem2", "property": "doping limits", "method": {"name": "r²SCAN+rVV10 supercells of the charged native defects, at one k-point, corrected for their size, and set against HSE06's band edges", "program": "VASP 6.6.1, with our DFT code for the band edges and the permittivity, and pydefect 0.10.1 for the correction", "known_error": "Where two crystals' limits differed by 0.75 eV or more, the one with the lower value had reached the higher measured carrier density in 26 of 26 p-type pairs, mostly against three oxides, and 36 of 47 n-type ones, and in wide gaps the limits can be too hopeful by 0.7 eV or more."}, "notes": ["A limit is the Fermi level at which the first of these native defects costs nothing, and says nothing of whether a dopant dissolves or is shallow.", "The remaining notes are on the crystal's structure and ground state.", "Without spin–orbit coupling, a wide gap in r²SCAN+rVV10 of an oxide of Bi is typically within about 10% of the measured edge of absorption.", "With spin–orbit coupling a gap in r²SCAN+rVV10 is usually too narrow, so it needn't be nearer the real one than the gap without."], "caution": "The crystal's structure or ground state is in some doubt; see the notes after the results.", "structure": {"cell": {"a": 11.324, "b": 16.244, "c": 5.475}, "sites": [["Bi", "4c", 0.1193, 0.25, 0], ["Bi", "4c", 0.379, 0.25, 0.4682], ["Bi", "8d", 0.1113, 0.0851, 0.4653], ["Se", "8d", 0.3599, 0.0852, 0.9533], ["O", "4a", 0, 0, 0.2499], ["O", "4c", 0.2045, 0.25, 0.3635], ["O", "8d", 0.0109, 0.1625, 0.1958], ["O", "8d", 0.2301, 0.0548, 0.0796], ["O", "8d", 0.3029, 0.1565, 0.7525], ["O", "8d", 0.4221, 0.1452, 0.1732]], "relaxed_in": "r²SCAN+rVV10", "starting_structure": "a measured one from the Crystallography Open Database"}, "values": {"host_band_gap_eV": 4.06, "p_type_limit_above_valence_band_eV": 1.3, "n_type_limit_below_conduction_band_eV": null, "growth_for_these_limits": "the best for each doping"}, "ground_state": {"method": "r²SCAN+rVV10", "program": "our DFT code", "energy_above_hull_meV_per_atom": 0, "magnetic_order": "none"}, "notes_on_the_results": {"notes": ["The limits are from vacancies of Bi, Se and O; the vacancy of a whole SeO₃ ion; interstitial Bi, Se and O; the antisites O on Bi, O on Se, Bi on O, Bi on Se, Se on O and Se on Bi. Of the sites of O, only three were calculated. Net charges are in brackets, with any spin. With its electrons paired, each is taken at its usual charges, or, if it has none, at growing charges of both signs, up to one that is too great for it, and beyond 4 only as far as its ions' full charges lead. Unpaired electrons are tried where one of those states has a level for them. A listed state needn't be the defect's stable one anywhere in the gap, and at a high charge may include carriers that the host traps beside it. No molecular ion was calculated as an interstitial. The supercell has 96 atoms, and its images lie 11.3 Å apart. There, at one mean-value k-point, away from Γ, VASP relaxed 167 defect structures with PBEsol, and then, with r²SCAN+rVV10, each defect's best at each charge that it held. A relaxation stops, often at its first step in the second functional, once it is predicted to gain under 4 meV more in the first or 8 meV in the second, and that gain is counted. One that runs out of steps may have up to 50 meV left. The size correction (after Kumagai and Oba) uses a static permittivity taken as 14 to 117 by axis. In our DFT code's perturbation theory with r²SCAN a polar vibration is too near zero in frequency to fix the permittivity, and that vibration is taken as real and very soft.", "Aligned by the mean electrostatic potential, HSE06's valence-band top lies 0.46 eV below r²SCAN+rVV10's, and its conduction-band bottom 0.30 eV above r²SCAN+rVV10's, whose gap is 3.30 eV with the supercell's settings. These values leave out spin–orbit coupling, which narrows the ground state's gap by 0.34 eV. The chemical potentials are bounded by the crystal's competing phases, calculated in our DFT code with r²SCAN+rVV10 at 0 K, and by O₂ at 1000 K and 1 bar, with free energies from CODATA and the NIST-JANAF tables. Any lower form of its own formula is ignored.", "p-type limit: 1.30 eV, counted from the valence-band top into the gap. With the Fermi level there, the O vacancy (2+) costs nothing. This is in the growth that favours p-type doping most, with chemical potentials, counted from the elements at 0 K, of −1.71 eV for Bi, −1.13 eV for Se and −1.10 eV for O, in equilibrium with O₂ gas at 1000 K and 1 bar and solid Bi₂O₃ from the Materials Project.", "In that growth, with the Fermi level at the valence-band top, the formation energies, in the order in which the donors would pin it, are −2.60 eV for the O vacancy (2+), −5.97 eV for Se on O (6+), −1.88 eV for the SeO₃ vacancy (2+), −4.29 eV for Bi on O (5+), −3.63 eV for Se on O (5+, spin 1/2), −2.61 eV for Se on O (4+), −3.73 eV for interstitial Se (6+), −0.61 eV for Se on Bi (+), −1.82 eV for Se on Bi (3+), −2.28 eV for interstitial Se (4+), −2.60 eV for interstitial Bi (5+), −1.97 eV for Bi on O (4+, spin 1/2), −1.21 eV for interstitial Bi (3+), −1.06 eV for Bi on O (3+), −0.64 eV for Se on Bi (2+, spin 1/2), −0.85 eV for interstitial Se (3+, spin 1/2), −0.75 eV for Se on O (3+, spin 1/2), 0.34 eV for Se on O (2+), 0.41 eV for Bi on Se (+), 0.90 eV for interstitial Bi (2+, spin 1/2), 0.48 eV for the O vacancy (+, spin 1/2), 2.25 eV for O on Se (4+), 1.33 eV for Bi on O (2+, spin 1/2), 2.73 eV for O on Se (3+, spin 1/2), 3.10 eV for O on Bi (3+), 1.11 eV for the SeO₃ vacancy (+, spin 1/2), 3.53 eV for O on Se (2+), 3.71 eV for O on Bi (2+, spin 1/2), 2.76 eV for Se on O (+, spin 1/2), 3.01 eV for Bi on O (+), 4.20 eV for O on Se (+, spin 1/2) and 4.62 eV for O on Bi (+). Around the O vacancy (2+), its 4 nearest Bi (at first 2.21 to 2.43 Å away) move about 0.3 Å outwards, and its 2 nearest O (at first 2.66 Å away) move about 0.15 Å inwards.", "n-type limit: not settled, since the whole cell rearranged around one form of Se on O (4−), which might pin first. The structures that did settle put it at 1.33 eV or more, counted from the conduction-band bottom into the gap. With the Fermi level at that value, the Bi vacancy (3−) and Bi on Se (−) cost nothing. This is with chemical potentials, counted from the elements at 0 K, of −1.36 eV for Bi, 0.00 eV for Se and −1.47 eV for O, in equilibrium with elemental Se.", "In that growth, with the Fermi level at the conduction-band bottom, the formation energies, in the order in which the acceptors would pin it, are −3.98 eV for the Bi vacancy (3−), −1.33 eV for Bi on Se (−), −7.60 eV for O on Se (6−), −6.27 eV for O on Bi (5−), −4.99 eV for the Se vacancy (4−), −2.45 eV for interstitial O (2−), −4.66 eV for O on Se (5−, spin 1/2), −3.60 eV for O on Bi (4−, spin 1/2), −3.01 eV for O on Se (4−), −1.51 eV for Se on O (2−), −2.00 eV for O on Bi (3−), −1.97 eV for the Se vacancy (3−, spin 1/2), −1.87 eV for Se on O (3−, spin 1/2), −2.48 eV for Se on O (4−), −0.93 eV for the Bi vacancy (2−, spin 1/2), −0.57 eV for O on Se (3−, spin 1/2), 0.09 eV for interstitial O (−, spin 1/2), 0.20 eV for O on Bi (2−, spin 1/2), 0.24 eV for Se on O (−, spin 1/2), 0.99 eV for Bi on O (3−), 1.77 eV for O on Se (2−), 2.05 eV for Bi on O (2−, spin 1/2), 2.30 eV for O on Bi (−, spin 1), 3.36 eV for Bi on O (−) and 4.15 eV for O on Se (−, spin 1/2). For a lower form of Bi on O (3−) there is only a rough estimate from PBEsol, by which it would pin the Fermi level later. Around the Bi vacancy (3−), its 5 nearest O (at first 2.06 to 2.40 Å away) move by 0.1 to 0.4 Å outwards.", "HSE06 often falls short in a gap this wide. DD-RSH-CAM, a hybrid whose exact exchange follows the crystal's screening in r²SCAN, puts the band edges 4.9 eV apart, by our DFT code and without spin–orbit coupling. In oxides that is often 0.5 eV or more too wide. With its edges in place of HSE06's, the same defects would give a p-type limit of 1.85 eV. In our tests on four oxides and nitrides, published n-type limits lay within about 0.2 eV of DD-RSH-CAM's, and three p-type ones between the two hybrids'.", "Interstitial Bi (4+) and interstitial Se (5+) are left out, since each doesn't hold that charge here, and takes electrons from the valence band or from distant atoms. Whether a defect holds a charge was tested only in PBEsol or r²SCAN, so a state that is left out might be held with the Fermi level between r²SCAN's band edge and HSE06's. One of the runs for O on Bi (5−) gave no usable energy, so a cheaper form may have been missed. A hole or an electron in a wide orbital that is made of a band's own states is taken to move with that band's edge from r²SCAN to HSE06. The formation energies above include that change, which is 0.46 eV for Se on Bi (2+, spin 1/2).", "The remaining notes are on the crystal's structure and ground state.", "The ground state's band edges weren't searched for again with spin–orbit coupling, so its gap with that may be too wide."]}, "run_times": {"this_property": ["Our DFT code, r²SCAN single point, 2 runs (32 atoms): 33 s (24 k-points) and 1.7 min (96 k-points) on 4 vCPUs (Intel Xeon 6975P-C).", "Our DFT code, r²SCAN single point with band energies, 4 runs (32 atoms): from 38 s (24 k-points, bands at 15 k-points) to 1.9 min (24 k-points, bands at 50 k-points) on 4 vCPUs, summing to 4.9 min.", "Our DFT code, HSE06 single point with band energies (32 atoms, 12 k-points, bands at 3 k-points): 2.4 min on 16 vCPUs (AMD EPYC).", "Our DFT code, r²SCAN DFPT Γ-point phonons, permittivity and Born charges with their ground state (32 atoms, 24 k-points, further k-points of its own for the field's response): 2.2 min on 16 vCPUs (AMD EPYC).", "Our DFT code, r²SCAN DFPT Γ-point phonons with their ground state (32 atoms, 80 k-points): 7.8 min on 16 vCPUs (Intel Xeon).", "pydefect, finite-size charge corrections, 224 runs: 2 to 5 s each on 4 vCPUs, summing to 11 min.", "Our DFT code, r²SCAN DFPT permittivity and Born charges with their ground state (32 atoms, 24 k-points, further k-points of its own for the field's response): 42 s on 16 vCPUs (AMD EPYC).", "Our DFT code, RPA@r²SCAN dielectric matrix at one q-point with its ground state (32 atoms, 3 k-points, 2,101 empty bands, 100 eV screening cutoff): 2.7 min on 16 vCPUs (AMD EPYC).", "Our DFT code, DD-RSH-CAM single point (32 atoms, 12 k-points): 2.5 min on 16 vCPUs (AMD EPYC).", "Our DFT code, DD-RSH-CAM's screened stand-in single point with band energies (32 atoms, 12 k-points, bands at 3 k-points): 3.6 min on 16 vCPUs (AMD EPYC).", "Its runs, timed or not, include those on the perfect crystal, and any on an element, but not those behind its hull of competing phases."]}}